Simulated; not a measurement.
{"formula": "NaLiSeO4", "space_group": "I-4", "property": "effective masses", "method": {"name": "r²SCAN without spin–orbit coupling or phonons, as the bare bands' conductivity masses, averaged over each edge's carriers at 300 K", "program": "The DFT code and BoltzTraP2 26.3.1", "known_error": "We have no test on bands as narrow as its holes', whose masses depend strongly on the functional, and whose real carriers often hop as small polarons, while in our tests the electrons' masses of 12 semiconductors were 8% off HSE06's."}, "notes": ["A carrier's mass is the harmonic mean over directions.", "The distance to the next band is the least at one k-point, among the states within 0.1 eV of the edge.", "Coordinates of k are in the reciprocal axes of the conventional cell.", "The remaining notes are on the crystal's structure and ground state.", "The gap in r²SCAN is typically 20 to 30% too narrow, by our tests."], "values": {"electron_mass_mₑ": 0.66, "electron_masses_by_direction_mₑ": {"in the ab plane": 0.69, "along c": 0.62}, "electron_density_of_states_mass_mₑ": 0.65, "effective_density_of_conduction_states_at_300_K_per_cm3": 1.3e+19, "conduction_bottom_at": "Γ", "distance_to_the_next_conduction_band_eV": 3.66, "hole_mass_mₑ": 17, "hole_masses_by_direction_mₑ": {"in the ab plane": 18, "along c": 15}, "hole_density_of_states_mass_mₑ": 31, "effective_density_of_valence_states_at_300_K_per_cm3": 4.4e+21, "valence_top_at": "zone-boundary point k = (0, 0, 1)", "distance_to_the_next_valence_band_eV": 0.0}, "structure": {"cell": {"a": 5.244, "c": 7.506}, "sites": [["Na", "2a", 0, 0, 0], ["Li", "2b", 0, 0, 0.5], ["Se", "2c", 0, 0.5, 0.25], ["O", "8g", 0.1537, 0.2908, 0.3734]], "relaxed_in": "r²SCAN", "starting_structure": "a calculated one from the Alexandria database"}, "ground_state": {"method": "r²SCAN", "program": "dft", "energy_above_hull_meV_per_atom": 34, "magnetic_order": "none"}, "notes_on_the_results": {"notes": ["Two bands meet at the valence top, to within 5 meV."]}, "run_times": {"this_property": ["r²SCAN single point with band energies, 4 runs (7 atoms, 108 k-points): from 9 s (bands at 1 k-point) to 29 s (bands at 306 k-points) on 4 vCPUs (Intel Xeon), summing to 59 s.", "r²SCAN single point with band energies, 2 runs (7 atoms, 108 k-points, bands at 320 k-points): 4 to 5 s each on 16 vCPUs.", "BoltzTraP2, band interpolation and Boltzmann transport (7 atoms, 4 bands, 419 irreducible k-points): 7 s on 4 vCPUs (AMD EPYC).", "Together these used 6.8 vCPU-minutes."]}}